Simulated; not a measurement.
{"formula": "GeAs4Te7", "space_group": "P-3m1", "property": "point defect", "of": {"defect": "As vacancy", "site": ["As", "2d", "1/3", "2/3", 0.1556]}, "method": {"name": "r²SCAN+rVV10 supercell at one k-point, searched from several starting structures in PBEsol, corrected for its size, and set against HSE06's band edges", "program": "VASP 6.6.1, with our DFT code for the band edges and the permittivity, and pydefect 0.10.1 for the correction", "known_error": "This sort of defect wasn't checked systematically, but donors' levels deeper than 0.1 eV were 0.4 eV from measured ones on average, and anion vacancies' 0.6 eV; formation energies were 0.5 eV off for Schottky and Frenkel pairs, nearly all in halides, and a like calculation of neutral oxygen vacancies was 0.8 eV off."}, "notes": ["At a charge of −1 or above, the vacancy's holes can bond the anions around it in many ways. So further starting structures brought those anions together, or moved one towards the empty site. The most promising new structures, if any, were also relaxed in r²SCAN+rVV10, and count where it finds them clearly lower. A still lower one isn't ruled out.", "Only the nearest neighbours are listed, so longer bonds may be left out.", "The remaining notes are on the crystal's structure and ground state.", "The ground state's two gaps alone don't show whether spin–orbit coupling has inverted the bands.", "With spin–orbit coupling a gap in r²SCAN+rVV10 is usually too narrow, unless the bands are inverted, so it needn't be nearer the real one than the gap without."], "caution": "The crystal's structure or ground state is in some doubt; see the notes after the results.", "values": {"host_band_gap_eV": 0.51, "stable_charges": [0, -1, -2, -3], "transition_levels": [{"charges": "0/-1", "above_valence_band_eV": 0.0, "below_conduction_band_eV": 0.51, "kind": "shallow acceptor"}, {"charges": "-1/-2", "above_valence_band_eV": 0.0, "below_conduction_band_eV": 0.51, "kind": "shallow acceptor"}, {"charges": "-2/-3", "above_valence_band_eV": 0.01, "below_conduction_band_eV": 0.5, "kind": "shallow acceptor"}], "formation_energy_with_fermi_level_at_valence_band_top_eV": {"+1": 0.4, "0": 0.22, "-1": 0.22, "-2": 0.22, "-3": 0.23}, "formation_energy_with_fermi_level_in_mid_gap_eV": -0.54, "growth_for_these_energies": {"favours_the_defect": "most", "chemical_potentials_from_elements_at_0_K_eV": {"As": -0.02}, "in_equilibrium_with": ["the phases into which the crystal would decompose, in its place", "elemental Te", "solid As₂Te₃ from the Materials Project"]}}, "structure": {"cell": {"a": 4.076, "c": 23.176}, "sites": [["Ge", "1a", 0, 0, 0], ["As", "2d", "1/3", "2/3", 0.1556], ["As", "2d", "1/3", "2/3", 0.421], ["Te", "1b", 0, 0, 0.5], ["Te", "2c", 0, 0, 0.223], ["Te", "2d", "1/3", "2/3", 0.6472], ["Te", "2d", "1/3", "2/3", 0.9247]], "relaxed_in": "r²SCAN+rVV10", "starting_structure": "a calculated one from the Materials Project"}, "ground_state": {"method": "r²SCAN+rVV10", "program": "our DFT code", "energy_above_hull_meV_per_atom": 21, "magnetic_order": "none"}, "notes_on_the_results": {"notes": ["Charges from +1 to −3 were calculated, in a supercell of 84 atoms whose images lie 10.8 Å apart. There, at one mean-value k-point, away from Γ, VASP relaxed 20 defect structures with PBEsol, and then, with r²SCAN+rVV10, the best at each charge that the defect held. A relaxation stops, often at its first step in the second functional, once it is predicted to gain under 4 meV more in the first or 8 meV in the second, and that gain is counted. One that runs out of steps may have up to 50 meV left. The size correction (after Kumagai and Oba) uses a static permittivity taken as 46 to over 200 by axis. In our DFT code's perturbation theory with r²SCAN a polar vibration is imaginary, at 66i cm⁻¹, perhaps only for want of k-points, and that vibration is taken as real and very soft. That functional gives this crystal a direct gap of only 0.43 eV, so the permittivity is a rough one, from a coarse k-mesh that avoids the points of high symmetry. Of two sites it is on the one that is lowest at a charge of −3, by 0.31 eV in PBEsol. Its other charges were started only there, and on another site its levels may differ.", "Aligned by the mean electrostatic potential, HSE06's valence-band top lies 0.09 eV below r²SCAN+rVV10's, and its conduction-band bottom 0.10 eV above r²SCAN+rVV10's, whose gap is 0.32 eV with the supercell's settings. These values leave out spin–orbit coupling, which narrows the ground state's gap by 0.19 eV. Unless it is said below, a deep level stays put while those edges move, so its depth changes by that edge's shift.", "The level (0/−1) is shallow: no deeper state of its hole was found by a search that began in PBEsol, and a hydrogen-like model with a calculated band mass of 0.21 free-electron masses binds it by under 0.01 eV. The level (−1/−2) is shallow: no deeper state of its hole was found by a search that began in PBEsol, and a hydrogen-like model with a calculated band mass of 0.21 free-electron masses binds it by under 0.01 eV. The level (−2/−3) is shallow: no deeper state of its hole was found by a search that began in PBEsol, and a hydrogen-like model with a calculated band mass of 0.21 free-electron masses binds it by under 0.01 eV. No positive state was found to be stable in the gap (though the crossing (+1/−3) lies only 0.04 eV inside the valence band).", "At a charge of −3, its 6 nearest Te (at first 2.83 to 3.00 Å away) move by under 0.05 Å on average.", "At a charge of +1 it or the atoms near it can rearrange, but the best such structure that was found misses being stable by 0.18 eV where it comes nearest: one Te atom nearby moves 2.4 Å, into the empty site, and then has 5 Te at 2.88 to 3.42 Å.", "These energies put the crystal 21 meV per atom above its competing phases of other formulas, which is within the functional's error, so it is taken as level with them, which narrows the chemical potentials' range or fixes them.", "With the Fermi level less than 0.43 eV below the conduction-band bottom its energy is below zero, so it would form until it had pushed the Fermi level back.", "The remaining notes are on the crystal's structure and ground state.", "In r²SCAN+rVV10, a gap as narrow as this crystal's is often half the real one, or less."]}, "run_times": {"this_property": ["Our DFT code, r²SCAN single point, 2 runs (12 atoms): 7 s (36 k-points) and 11 s (144 k-points) on 4 vCPUs (AMD EPYC).", "Our DFT code, r²SCAN single point with band energies, 4 runs (12 atoms, 144 k-points): from 9 s (bands at 85 k-points) to 16 s (bands at 107 k-points) on 16 vCPUs (AMD EPYC), summing to 51 s.", "Our DFT code, r²SCAN single point with band energies, 2 runs (12 atoms): 12 s (144 k-points, bands at 29 k-points) and 12 s (98 k-points, bands at 4 k-points) on 4 vCPUs (AMD EPYC).", "Our DFT code, HSE06 single point with band energies (12 atoms, 98 k-points, bands at 7 k-points): 4.5 min on 16 vCPUs (AMD EPYC).", "Our DFT code, r²SCAN DFPT permittivity and Born charges with their ground state (12 atoms, 27 k-points): 3.0 min on 16 vCPUs (AMD EPYC).", "Our DFT code, r²SCAN DFPT Γ-point phonons with their ground state (12 atoms, 27 k-points): 8.7 min on 16 vCPUs (AMD EPYC).", "pydefect, finite-size charge corrections, 22 runs: 3 to 5 s each on 4 vCPUs, summing to 72 s.", "Its runs, timed or not, include those on the perfect crystal, and any on an element, but not those behind its hull of competing phases."]}}